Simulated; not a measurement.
{"formula": "Ba3O(CO4)", "space_group": "I4/mcm", "property": "elastic stiffness", "method": {"name": "r²SCAN, from the stresses under small strains with the atoms relaxed, at 0 K", "program": "dft", "known_error": "In our tests of r²SCAN on semiconductors and insulators without moments, the bulk modulus was typically 6% from the measured one (167 crystals), and the shear modulus 4%, mostly too high (57)."}, "notes": ["The remaining notes are on the crystal's structure and ground state.", "The gap in r²SCAN is typically 20 to 30% too narrow, by our tests."], "caution": "Some of these results are doubtful; see the notes after them.", "structure": {"cell": {"a": 7.259, "c": 10.525}, "sites": [["Ba", "4a", 0, 0, 0.25], ["Ba", "8h", 0.1813, 0.6813, 0], ["C", "4b", 0, 0.5, 0.25], ["O", "4c", 0, 0, 0], ["O", "16l", 0.1122, 0.6122, 0.3282]], "relaxed_in": "r²SCAN", "starting_structure": "a calculated one from the Alexandria database"}, "values": {"bulk_modulus_GPa": null, "shear_modulus_GPa": null, "young_modulus_GPa": null, "poisson_ratio": null, "elastically_stable": null, "elastic_constants_GPa": null, "density_g_per_cm3": 6.04}, "ground_state": {"method": "r²SCAN", "program": "dft", "energy_above_hull_meV_per_atom": 57, "magnetic_order": "none"}, "notes_on_the_results": {"notes": ["A strain of about 1% moves atoms by up to 0.28 Å, and that cell ends about 5 meV per atom below the relaxed crystal. So the crystal is unstable, or only a small barrier keeps it from a lower structure, and there are no reliable elastic constants. Atoms of the site Ba1, counting that element's sites in the structure's order, move furthest, one of them roughly along b, under the strain ε₂ = +1%, ε₅ = −1.5% (x along a and y in the plane of a and b).", "A linear fit to the stresses all the same gives, in GPa, C₁₁ = 79.4, C₁₂ = 60.0, C₁₃ = 72.0, C₃₃ = 161, C₄₄ = −3.6, C₆₆ = 44.0 (atoms relaxed under strains of about 1%, x along a and y in the plane of a and b). By those the crystal would be mechanically unstable, but such a fit can't show that it is. These numbers may be far off, and don't count as results.", "That fit includes the lower structure's stress, so its numbers aren't this crystal's."]}, "run_times": {"this_property": ["r²SCAN relaxation in a fixed cell for the elastic constants, 4 runs (18 atoms, 75 k-points): from 11 s (5 steps) to 22 s (7 steps) on 16 vCPUs (AMD EPYC), summing to 59 s."]}}